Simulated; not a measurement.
{"formula": "Ta2Co3Ir3", "space_group": "Pmmm", "property": "orbital make-up of the electronic states", "method": {"name": "r²SCAN, with Löwdin's projections of the states", "program": "our DFT code", "known_error": "In our tests on 61 crystals, our DFT code and VASP agreed within 0.05 eV on a centre and 1 point on a share nine times in ten, but another choice of orbitals often changes a share by 10 to 60% of itself, and typically moves a centre by 0.1 eV, or by 0.3 for an early metal's d and 0.7 for a metal's p."}, "notes": ["Our DFT code projects the states on free atoms' orbitals, made orthogonal by Löwdin's method, and our own script averages over energy, so counts and shares are approximate.", "A shell's centre is the mean energy of the middle 80% of its filled states, over all its element's atoms, and its marks are the means around their 10% and 90% points. Its count includes its share of the bonds, so a formally empty shell has one too.", "Energies are from the Fermi level, and states are counted down to −12 eV, or −17 for Ta 5d. A shell may have gaps between its marks, so its centre is a mean and needn't be a level. Weight in a distant band can pull a mark far out, and the centre too.", "Densities of states are of both spins, and are converged to about 5%, except beside narrow peaks and in dips. Those at the Fermi level are averaged over about 0.1 eV, so beside a steep edge they take in its tail.", "The rest of the states lies in shells that aren't named, such as most elements' outer s, or in no orbital, as between the atoms. Most metals' empty p shells aren't projected on, so their neighbours' counts and shares take in part of that weight.", "These states are calculated without spin–orbit coupling, which would split Ir 5d and Ta 5d.", "The remaining notes are on the crystal's structure and ground state.", "r²SCAN puts the magnetic metals Cr, Fe and Co too low in energy beside many of their compounds, so one that has been made can seem unstable, most of all where that element is among its competing phases.", "r²SCAN can give a metal moments that are too large, or that the real one lacks, and can choose the wrong order."], "structure": {"cell": {"a": 3.807, "b": 3.829, "c": 7.468}, "sites": [["Ta", "2q", 0, 0, 0.244], ["Co", "1b", 0.5, 0, 0], ["Co", "2t", 0.5, 0.5, 0.2467], ["Ir", "1d", 0.5, 0, 0.5], ["Ir", "1e", 0, 0.5, 0], ["Ir", "1g", 0, 0.5, 0.5]], "relaxed_in": "r²SCAN", "starting_structure": "a calculated one from the Alexandria database"}, "values": {"filled_shells": {"Ta 5d": {"electrons_per_atom": 4.0, "centre_eV": -3.52, "lower_mark_eV": -6.0, "upper_mark_eV": -1.0}, "Co 3d": {"electrons_per_atom": 7.8, "centre_eV": -2.01, "lower_mark_eV": -4.3, "upper_mark_eV": -0.5}, "Ir 5d": {"electrons_per_atom": 7.9, "centre_eV": -3.52, "lower_mark_eV": -5.8, "upper_mark_eV": -1.0}}, "states_at_the_fermi_level_per_eV_per_atom": 0.57, "mean_states_per_eV_per_atom_in_ranges_from_the_fermi_level": {"−1.5 to 0 eV": 1.28, "−0.3 to 0 eV": 0.79, "0 to 0.3 eV": 0.46, "0 to 1.5 eV": 0.51}, "shares_at_the_fermi_level_percent": {"Co 3d": 51, "Ir 5d": 31, "Ta 5d": 8, "the rest": 10}, "states_at_the_fermi_level_per_eV_per_atom_of_its_element": {"Ta 5d": 0.18, "Co 3d": 0.78, "Ir 5d": 0.48}}, "ground_state": {"method": "r²SCAN", "program": "our DFT code", "energy_above_hull_meV_per_atom": 20, "magnetic_order": "antiferromagnetic"}, "notes_on_the_results": {"notes": ["Within 1.5 eV of the Fermi level the density of states, per eV and atom and averaged over about 0.1 eV, is highest (1.63) at −1.45 eV. Within 1.5 eV of the Fermi level it is lowest (0.25) at +0.45 eV."]}, "run_times": {"this_property": ["Our DFT code, r²SCAN single point with density of states (16 atoms, 243 k-points, 1,445-point k-mesh for the density of states, spin-polarised): 85 s on 16 vCPUs (AMD EPYC)."]}}